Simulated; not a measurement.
{"formula": "C8H10ClNO3", "space_group": "P-1", "property": "relaxed structure and formation energy", "method": {"name": "r²SCAN+rVV10", "program": "dft", "known_error": "On molecular and organic crystals with hydrogen in our tests, none with a Hubbard U, it put 14 formation energies 0.1 eV per atom below their measured enthalpies, and made volumes 5% too small, on average. Its competing phases and elements may have used any of our builds. Put on one zero, their energies agreed within 0.13 meV per atom in nine of ten, but about one magnetic run in fifty ended in another state."}, "notes": ["The hull is built from a list of measured and predicted phases of these elements, in the same method. Most of those were relaxed by a learned potential and then loosely by DFT, which in a few left the potential's cell as it was.", "The formation energy leaves out zero-point energy, which matters with so much hydrogen, and in our tests those of compounds rich in N–H bonds lay 0.06 to 0.19 eV per atom below their measured enthalpies.", "The cohesive energy is relative to free atoms, and not to free molecules.", "An organic compound can lie far above the hull and still keep, since its bonds change only over high barriers.", "The groups are judged by their atoms' distances, and leave out bonds to metals.", "A label such as C1 counts that element's sites, in the structure's order.", "The formation energy is relative to graphite, H₂ molecules, O₂ molecules, N₂ molecules and Cl₂ molecules.", "Our list of phases has no other structure of this formula, so none was compared.", "In a crystal of molecules, the gap in r²SCAN+rVV10 was typically 35 to 45% narrower than by G₀W₀ in our tests."], "values": {"formation_energy_eV_per_atom": -0.409, "energy_above_hull_meV_per_atom": 193, "cohesive_energy_eV_per_atom": 4.74, "band_gap_eV": 2.88, "gap_is_direct": false, "least_direct_gap_eV": 2.93, "density_g_per_cm3": 1.56, "volume_Å3_per_atom": 9.43, "magnetic_order": "none", "covalent_groups_of_non_metals_per_formula_unit": {"C8H8NO2": 1, "H2O": 1}, "dimensions_of_bonding": 0, "is_polar": false, "nearest_neighbours_Å": {"H–O": 0.97, "H–N": 1.05, "C–H": 1.08, "C–O": 1.22, "C–C": 1.34, "H–Cl": 2.07}, "neighbours": {"C1, C2, C6 and C7": "1 H at 1.08 to 1.09 Å and 2 C at 1.34 to 1.47 Å (C–C–C 119 to 125°)", "C3 and C8": "1 H at 1.08 Å, 1 N at 1.34 Å and 1 C at 1.37 to 1.38 Å (N–C–C 120°)", "C4": "2 O at 1.22 and 1.33 Å (123° apart) and 1 C at 1.47 Å", "C5": "3 C (2 at 1.40 and 1 at 1.45 Å)", "H1, H2, H3, H4, H6 and H7": "1 C at 1.08 to 1.09 Å", "H5": "1 N at 1.05 Å, facing 1 O at 1.69 Å (N–H···O 153°)", "H8 and H10": "1 O at 0.98 to 1.00 Å, facing 1 Cl at 2.07 to 2.10 Å (O–H···Cl 169 to 170°)", "H9": "1 O at 0.97 Å, facing 1 Cl at 2.28 Å (O–H···Cl 157°)", "O1": "1 C at 1.22 Å", "O2": "1 H at 1.00 Å and 1 C at 1.33 Å", "O3": "2 H at 0.97 and 0.98 Å (106° apart)", "N": "1 H at 1.05 Å and 2 C at 1.34 Å (C–N–C 122°)", "Cl": "2 H at 2.07 and 2.10 Å (110° apart)"}, "lowest_mixture_of_other_formulas": [{"formula": "H2O", "space_group": "R-3", "share_of_atoms": 0.391, "formation_energy_eV_per_atom": -1.067, "structure_is_from": "the Materials Project"}, {"formula": "C", "share_of_atoms": 0.348}, {"formula": "NH4Cl", "space_group": "P-43m", "share_of_atoms": 0.261, "formation_energy_eV_per_atom": -0.706, "structure_is_from": "the Materials Project"}], "energy_above_that_mixture_meV_per_atom": 193}, "measured": ["Measured at 223 K: a = 6.876 Å, b = 8.060 Å, c = 9.692 Å, α = 69.98°, β = 73.38° and γ = 69.00° (Journal of Organic Chemistry, 2011; COD 4026607). The relaxed volume is 6.3% smaller. In the measured cell, the relaxed fractional coordinates put every atom but H within 0.09 Å of its measured place, and every H within 0.24 Å. A measured place of H is often rough, above all where it was found with X-rays, which hardly see H and put it too near the atom that it is bonded to.", "Measured: volume 10.06 Å³/atom (223 K, diffraction)."], "structure": {"cell": {"a": 6.503, "b": 7.968, "c": 9.609, "alpha": 70.55, "beta": 75.28, "gamma": 69.31}, "sites": [["C", "2i", 0.2215, 0.4115, 0.3656], ["C", "2i", 0.2322, 0.6928, 0.9701], ["C", "2i", 0.2278, 0.2357, 0.4569], ["C", "2i", 0.2312, 0.8824, 0.8798], ["C", "2i", 0.227, 0.4502, 0.2119], ["C", "2i", 0.2224, 0.6373, 0.1189], ["C", "2i", 0.2395, 0.3054, 0.1548], ["C", "2i", 0.2456, 0.1323, 0.2508], ["H", "2i", 0.2113, 0.5193, 0.4143], ["H", "2i", 0.2418, 0.6008, 0.9055], ["H", "2i", 0.2233, 0.1967, 0.5764], ["H", "2i", 0.2126, 0.7356, 0.1776], ["H", "2i", 0.2462, 0.9666, 0.4645], ["H", "2i", 0.2473, 0.3257, 0.0365], ["H", "2i", 0.2574, 0.0144, 0.2141], ["H", "2i", 0.2658, 0.1101, 0.8806], ["H", "2i", 0.2858, 0.6455, 0.5879], ["H", "2i", 0.4093, 0.6955, 0.4246], ["O", "2i", 0.2143, 0.935, 0.7472], ["O", "2i", 0.2543, 0.9892, 0.9526], ["O", "2i", 0.2734, 0.739, 0.4921], ["N", "2i", 0.2399, 0.1016, 0.3978], ["Cl", "2i", 0.3307, 0.3565, 0.7513]], "relaxed_in": "r²SCAN+rVV10", "before_relaxation": {"source": "a measured one from the Crystallography Open Database", "space_group": "P-1", "cell": {"a": 6.876, "b": 8.06, "c": 9.692, "alpha": 69.98, "beta": 73.38, "gamma": 69}, "sites": [["C", "2i", 0.2257, 0.4144, 0.3601], ["C", "2i", 0.2272, 0.699, 0.9683], ["C", "2i", 0.2276, 0.241, 0.4514], ["C", "2i", 0.2294, 0.8877, 0.8757], ["C", "2i", 0.2315, 0.4542, 0.2076], ["C", "2i", 0.2321, 0.6406, 0.1128], ["C", "2i", 0.2395, 0.3126, 0.1515], ["C", "2i", 0.2414, 0.1416, 0.2473], ["H", "2i", 0.2204, 0.5068, 0.4007], ["H", "2i", 0.2219, 0.6162, 0.9217], ["H", "2i", 0.2234, 0.2148, 0.5543], ["H", "2i", 0.2363, 0.7248, 0.1584], ["H", "2i", 0.237, 0.999, 0.4544], ["H", "2i", 0.2436, 0.3347, 0.0492], ["H", "2i", 0.2468, 0.0461, 0.2102], ["H", "2i", 0.269, 0.095, 0.885], ["H", "2i", 0.288, 0.67, 0.5708], ["H", "2i", 0.397, 0.703, 0.436], ["O", "2i", 0.2115, 0.9398, 0.7463], ["O", "2i", 0.2549, 0.9916, 0.9461], ["O", "2i", 0.2775, 0.7459, 0.4889], ["N", "2i", 0.2354, 0.1096, 0.3938], ["Cl", "2i", 0.3223, 0.3608, 0.7484]]}}, "notes_on_the_results": {"notes": ["DFT reaches this structure both by itself and after a learned potential has taken the relaxation's first steps. No distortion of lower symmetry was looked for, except any that an order of spins or orbitals brings, so the crystal may be unstable against one.", "Its volume ends 6% smaller than in the measured structure from which it began. The calculation leaves out thermal and zero-point expansion.", "The strongest bonds, judged by their lengths, form separate C₈H₈O₂N and H₂O groups and single Cl atoms, and the shortest contact between those is H–O at 1.69 Å. Between atoms other than H it is O–N at 2.67 Å.", "No moments survive from a start with parallel spins.", "The band gap is indirect, from the zone-boundary point k = (0, 0.5, 0.5) to a point near k = (0.55, 0.32, 0.13). The least direct gap lies at a point near k = (0.54, 0.29, 0.07). Here k is in the reciprocal axes of the conventional cell."]}, "run_times": {"relaxation_and_ground_state": ["The learned potential PET-MAD, first guess at the structure, which DFT may not use (46 atoms): 25 s on 4 vCPUs (AMD EPYC).", "r²SCAN+rVV10 single point, 2 runs (46 atoms, 24 k-points, spin-polarised): 11 to 12 s each on 16 vCPUs (AMD EPYC).", "r²SCAN+rVV10 relaxation, 4 runs (46 atoms): from 9 s (24 k-points, 2 steps) to 28 s (24 k-points, 14 steps) on 16 vCPUs (AMD EPYC), summing to 70 s.", "r²SCAN+rVV10 single point with band energies, 3 runs (46 atoms, 24 k-points): from 10 s (bands at 30 k-points) to 13 s (bands at 62 k-points) on 16 vCPUs (AMD EPYC), summing to 34 s.", "Together these used 36 vCPU-minutes."]}}